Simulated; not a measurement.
{"property": "how strain changes a hop's barrier", "host": "bcc Nb", "formula": "Nb", "defect": "Mn on a site of Nb paired with a vacancy of Nb", "symbol": "Mn_Nb–v_Nb", "method": "Plane-wave PAW DFT, in a supercell of 128 sites with 4×4×4 k-points, Methfessel–Paxton smearing of 0.2 eV and the defect's own symmetry, at 0 K and without vibrations, dispersion or spin–orbit coupling. The starts are the lowest form and the highest saddle of the lowest path for long-range travel that a search with elastic bands had found in r²SCAN, without strain and with an older build. That path keeps the vacancy within 4.7 Å of the guest. PBEsol relaxed the atoms to 0.005 eV/Å without strain, and to 0.01 at each strain of the series. The saddle, to twice those forces, came from a minimum-mode search on 2×2×2 k-points that tested its curvature and order once but not its ends, and was mostly followed by relaxations across that mode and our own Newton steps along it. r²SCAN and RPBE each moved the atoms again, without strain. Each method has its own lattice and elastic constants, and its cutoff's middle is 390 eV in PBEsol, 570 eV in r²SCAN and 390 eV in RPBE. Each relaxed cell was searched for lower electronic states of that symmetry. A strained one starts from the unstrained structure and magnetic order, so another form may come lower under strain. Dipoles come from the stress less the perfect supercell's, averaged over the defect's own symmetry.", "known_error": "This kind missed its check against measurements. The main methods missed five measured migration volumes, all small and four of them in metals, by 93% of their mean size on average, and one in its sign. PBEsol came within 15% on average of ten activation volumes of diffusion in Cu, Ag, Au and Al, but those are mostly the vacancy's formation. Five interstitials' anisotropies at rest in bcc metals came within 4% on average, though four were measured only as one range. No compound or saddle's anisotropy was checked. The k-mesh suits the barrier and the migration volume, in which its error mostly cancels, but is coarse for each state's own relaxation volume and dipole. ", "definitions": "Strain and stress are positive in tension. The conventional cell's a lies along x and its b in the plane of x and y, and tensors are listed as xx, yy, zz, yz, xz and xy. The elastic dipole is minus the formation energy's slope in the strain, with the atoms' chemical potentials fixed. The relaxation volume is that energy's slope in the pressure, where 1 Å³ is 6.24 meV/GPa. It's the crystal's change of volume at a fixed number of sites. An atom's listed neighbours are only its nearest, and may leave out bonds that are over about a tenth longer. So these volumes and the series leave out the new site that a vacancy's atom may take elsewhere, which its formation volume and enthalpy would include. The barrier is the saddle's energy over the lowest form's, which needn't lie beside it, and leaves out the defect's formation. The migration dipole is the saddle's less the mean over the lowest form's orientations, and a positive migration volume means that pressure raises the barrier. Under biaxial strain the crystal is a film on the named plane with a free face, and under uniaxial stress a bar along the named direction with free sides, both by linear elasticity. Slopes are for the printed orientation under each equivalent plane or direction. The series takes at each sign the one that lowers the energy most, as if the defect could turn, and does so for the form and the saddle separately, so it gives the easiest copy of this hop, which needn't be enough for long-range travel. The barrier's slopes hold only while a strain splits the lowest form's orientations by less than kT.", "notes": ["PBEsol's C44 for niobium is about half the measured one.", "At a biaxial strain of +1% in PBEsol, the lowest form may have changed its form, as its energy is 21 meV lower than the stresses account for.", "The test that the saddle is of first order didn't settle."], "host_crystal": {"space_group": "Im-3m", "a_b_c_Å": {"PBEsol": [3.271, 3.271, 3.271], "r²SCAN": [3.303, 3.303, 3.303], "RPBE": [3.329, 3.329, 3.329]}, "volume_per_atom_Å3": {"PBEsol": 17.51, "r²SCAN": 18.02, "RPBE": 18.45}, "bulk_modulus_GPa": {"PBEsol": 182, "r²SCAN": 175, "RPBE": 163}, "elastic_constants_in_PBEsol_GPa": {"C11": 265, "C12": 141, "C44": 15}}, "lowest_form": {"structure_in_PBEsol": {"point_group_within_0.04_Å": "4mm", "in_words": "One Mn has 8 Nb at 2.70 to 2.72 Å, and lies on a site of Nb, which in the perfect crystal has 8 neighbours at a mean 2.83 Å. A site of Nb, which in the perfect crystal has 8 neighbours at a mean 2.83 Å, is empty, with 8 Nb at 2.69 Å from its middle.", "nearest_atoms_Å": ["Mn -1.68 0.00 0.00", "Nb 0.03 1.50 -1.50", "Nb 0.03 1.50 1.50", "Nb 0.03 -1.50 -1.50", "Nb 0.03 -1.50 1.50", "Nb 3.20 1.57 -1.57", "Nb 3.20 1.57 1.57", "Nb 3.20 -1.57 -1.57", "Nb 3.20 -1.57 1.57", "Nb -3.18 -1.59 -1.59", "Nb -3.18 -1.59 1.59", "Nb -3.18 1.59 -1.59", "Nb -3.18 1.59 1.59"]}, "change_in_the_cell's_moment_μB": {"PBEsol": 0.0, "r²SCAN": 2.4, "RPBE": 0.0}, "guest's_moment_μB": {"PBEsol": 0.0, "r²SCAN": 3.3, "RPBE": 0.0}, "Bader_charges_and_volumes_in_PBEsol": "Mn -0.72 e and 15.6 Å³", "elastic_dipole_eV": {"PBEsol": [-16.8, -18.1, -18.1, 0.0, 0.0, 0.0], "r²SCAN": [-11.3, -13.8, -13.8, 0.0, 0.0, 0.0], "RPBE": [-15.4, -16.3, -16.3, 0.0, 0.0, 0.0]}, "relaxation_volume_Å3": {"PBEsol": -15.5, "r²SCAN": -11.9, "RPBE": -15.8}}, "saddle": {"structure_in_PBEsol": {"point_group_within_0.04_Å": "-3m", "in_words": "One Mn lies between the sites, with 6 Nb at 2.76 Å. A site of Nb, which in the perfect crystal has 8 neighbours at a mean 2.83 Å, is empty, with 1 Nb at 2.55 Å and 6 Nb at 2.73 to 2.86 Å from its middle. A second has the same distances. The largest moments, in μB, are 2.87 on Mn.", "nearest_atoms_Å": ["Mn 0.00 0.00 0.00", "Nb -2.29 -2.29 2.29", "Nb 2.29 2.29 -2.29", "Nb -2.35 -2.35 -0.86", "Nb 2.35 -0.86 -2.35", "Nb 2.35 2.35 0.86", "Nb 0.86 -2.35 2.35", "Nb -0.86 2.35 -2.35", "Nb -2.35 0.86 2.35", "Nb 2.51 -0.82 0.82", "Nb -2.51 0.82 -0.82", "Nb -0.82 2.51 0.82", "Nb 0.82 0.82 2.51", "Nb 0.82 -2.51 -0.82", "Nb -0.82 -0.82 -2.51"]}, "change_in_the_cell's_moment_μB": {"PBEsol": 2.1, "r²SCAN": 2.5, "RPBE": 2.1}, "guest's_moment_μB": {"PBEsol": 2.9, "r²SCAN": 3.9, "RPBE": 3.3}, "Bader_charges_and_volumes_in_PBEsol": "Mn -0.19 e and 17.5 Å³", "elastic_dipole_eV": {"PBEsol": [-12.8, -12.8, -12.8, 2.1, 2.1, -2.1], "r²SCAN": [-9.7, -9.7, -9.7, 3.2, 3.2, -3.2], "RPBE": [-10.3, -10.3, -10.3, 2.4, 2.4, -2.4]}, "relaxation_volume_Å3": {"PBEsol": -11.3, "r²SCAN": -8.9, "RPBE": -10.1}}, "hop": {"largest_moves_between_its_ends": "Mn by (1.7, 1.7, -1.7) Å", "barrier_eV": {"PBEsol": 1.4, "r²SCAN": 0.75, "RPBE": 1.06}, "migration_dipole_eV": {"PBEsol": [4.8, 4.8, 4.8, 2.1, 2.1, -2.1], "r²SCAN": [3.3, 3.3, 3.3, 3.2, 3.2, -3.2], "RPBE": [5.8, 5.8, 5.8, 2.4, 2.4, -2.4]}, "migration_volume_Å3": {"PBEsol": 4.2, "r²SCAN": 3.0, "RPBE": 5.7}, "slopes_of_the_barrier": {"meV_per_%_of_biaxial_strain": {"(1 1 0), (1 0 -1), (0 1 -1)": {"PBEsol": -76, "r²SCAN": -97, "RPBE": -90}, "(1 -1 0), (1 0 1), (0 1 1)": {"PBEsol": 29, "r²SCAN": 67, "RPBE": 30}}, "meV_per_%_of_strain_under_uniaxial_stress": {"[1 0 0], [0 1 0], [0 0 1]": {"PBEsol": -15, "r²SCAN": -10, "RPBE": -17}}}, "classical_rates_with_an_assumed_prefactor_of_1e13_per_s": {"at_400_°C": {"log10_of_hops_per_s": {"PBEsol": 2.5, "r²SCAN": 7.4, "RPBE": 5.1}, "factor_at_1_GPa_of_pressure": {"PBEsol": 0.63, "r²SCAN": 0.73, "RPBE": 0.54}, "range_of_the_methods_in_decades": 4.8}}}, "agreement_of_the_methods": "Each of the defect's volumes and slopes has 3 methods. Of the 6 that aren't close to zero, they agree on every sign, and their range is a median 34% of the largest size.", "series_in_PBEsol": {"hydrostatic_pressure": {"volume_change_%": [-1.5, 0.0, 1.5], "pressure_GPa": [2.82, 0.0, -2.65], "lowest_form": {"mean_distance_from_Mn_to_its_8_nearest_Nb_Å": [2.698, 2.711, 2.723], "mean_distance_from_an_empty_site_of_Nb_to_its_neighbours_Å": [2.671, 2.689, 2.709]}, "saddle": {"mean_distance_from_Mn_to_its_6_nearest_Nb_Å": [2.739, 2.761, 2.784], "mean_distance_from_an_empty_site_of_Nb_to_its_neighbours_less_any_that_has_left_its_site_Å": [2.743, 2.763, 2.785]}, "barrier_eV": [1.467, 1.397, 1.323]}, "biaxial_strain_on_(1 1 0)_unless_another_is_named": {"strain_%": [-2.0, -1.0, 0.0, 1.0, 2.0], "stress_GPa": [-2.98, -1.47, 0.0, 1.09, 1.8], "volume_change_per_unit_strain": 0.49, "lowest_form": {"plane": ["(1 1 0)", "(1 1 0)", null, "(0 1 -1)", "(0 1 -1)"], "mean_distance_from_Mn_to_its_8_nearest_Nb_Å": [2.705, 2.707, 2.711, 2.716, 2.721], "mean_distance_from_an_empty_site_of_Nb_to_its_neighbours_Å": [2.677, 2.684, 2.689, 2.697, 2.705]}, "saddle": {"plane": ["(1 -1 0)", "(1 -1 0)", null, "(1 1 0)", "(1 1 0)"], "mean_distance_from_Mn_to_its_6_nearest_Nb_Å": [2.761, 2.763, 2.761, 2.775, 2.778], "mean_distance_from_an_empty_site_of_Nb_to_its_neighbours_less_any_that_has_left_its_site_Å": [2.754, 2.76, 2.763, 2.772, 2.779]}, "barrier_eV": [1.365, 1.374, 1.397, 1.35, 1.317]}, "uniaxial_stress_along_[1 0 0]_unless_another_is_named": {"strain_%": [-1.0, 0.0, 1.0], "stress_GPa": [-1.64, 0.0, 1.69], "volume_change_per_unit_strain": 0.3, "lowest_form": {"direction": ["[0 1 0]", null, "[1 0 0]"], "mean_distance_from_Mn_to_its_8_nearest_Nb_Å": [2.708, 2.711, 2.714], "mean_distance_from_an_empty_site_of_Nb_to_its_neighbours_Å": [2.687, 2.689, 2.696]}, "saddle": {"mean_distance_from_Mn_to_its_6_nearest_Nb_Å": [2.757, 2.761, 2.766], "mean_distance_from_an_empty_site_of_Nb_to_its_neighbours_less_any_that_has_left_its_site_Å": [2.759, 2.763, 2.767]}, "barrier_eV": [1.406, 1.397, 1.383]}}, "run_times": ["PBEsol relaxation and search for lower states of the perfect supercell, in the DFT code (128 atoms): 72 s on 32 vCPUs (AMD EPYC).", "PBEsol relaxation and search for lower states, in the DFT code, 2 runs (127 atoms): 315 to 637 s each on 32 vCPUs (AMD EPYC).", "PBEsol relaxations and searches for lower states under strain of the perfect supercell, in the DFT code, 6 runs (128 atoms): 153 to 750 s each on 32 vCPUs (AMD EPYC, AMD EPYC 9755, Intel Xeon).", "PBEsol relaxations and searches for lower states under strain, in the DFT code, 3 runs (127 atoms): 799 to 4,450 s each on 32 vCPUs (AMD EPYC, Intel Xeon).", "PBEsol saddle search, in the DFT code (127 atoms): 1,907 s on 32 vCPUs (Intel Xeon).", "PBEsol saddle search and search for lower states, in the DFT code (127 atoms): 490 s on 32 vCPUs (AMD EPYC).", "PBEsol saddle searches and searches for lower states under strain, in the DFT code, 3 runs (127 atoms): 1,699 to 5,675 s each on 32 vCPUs (Intel Xeon).", "r²SCAN relaxation and search for lower states of the perfect supercell, in the DFT code (128 atoms): 117 s on 32 vCPUs (AMD EPYC).", "r²SCAN relaxation and search for lower states, in the DFT code (127 atoms): 1,432 s on 32 vCPUs (AMD EPYC).", "r²SCAN saddle search and search for lower states, in the DFT code (127 atoms): 1,013 s on 32 vCPUs (Intel Xeon).", "RPBE relaxation and search for lower states of the perfect supercell, in the DFT code (128 atoms): 79 s on 32 vCPUs (AMD EPYC).", "RPBE relaxation and search for lower states, in the DFT code (127 atoms): 358 s on 32 vCPUs (AMD EPYC).", "RPBE saddle search and search for lower states, in the DFT code (127 atoms): 955 s on 32 vCPUs (Intel Xeon)."]}